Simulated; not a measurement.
{"subject": "Diffusion of one Pb adatom on bare MgO(100)", "series": ["Adatoms on bare MgO(100), in which the adatom changes", "Pb adatoms on bare faces of compounds and semiconductors, in which the substrate changes"], "substrate": "The cell has Mg₄₈O₄₈ and one adatom, in 11.87 × 11.87 Å at 90°, and is 19.7 Å high. The slab was cut from the bulk crystal, with 3 planes, of which the lowest is held. Its back is bare. Its lattice constants are r²SCAN+rVV10's. The clean slab was relaxed in each semilocal method, also from one random shake, which found nothing lower by over 0.02 eV.", "method": {"r²SCAN+rVV10": "Plane-wave PAW in the DFT code, with a cutoff of 570 eV (the middle of a smooth one), 2 × 2 k-points shifted off Γ, Gaussian smearing of 0.01 eV extrapolated to zero, and a dipole correction. Spin is collinear, with a free moment. Each site and saddle is converged to 0.03 eV/Å on DFT's own forces, and each saddle's DFT curvature along its path is negative or nearly zero, unless a doubt says otherwise. Forces had an SCF tolerance of 1e-6 eV an atom, which is looser than the default. Each energy had the default, and the program's search for lower electronic states.", "rev-vdW-DF2": "Converged in the same way in the same cell, with a cutoff of 510 eV. r²SCAN+rVV10's points didn't give its barriers, so it had a search of its own, from those paths.", "PBEsol": "Converged in the same way in the same cell, with a cutoff of 510 eV. r²SCAN+rVV10's points didn't give its barriers, so it had a search of its own, from those paths.", "HSE06+D3(BJ)": "Single points on r²SCAN+rVV10's structures, at 510 eV, with the search for lower electronic states. D3 has its published weights, under which its coefficients can jump along a path, so the barriers are HSE06's without it. Only each route's highest saddle was repeated.", "search": "The learned potential PET-MAD-S v1.6.0 and then PET-OMAD-S v1.0.0, corrected to this case's 87 r²SCAN+rVV10 points, proposed the structures. From 6 unlike places it found 2 sites and traced 2 paths between sites. Exchange with the surface's atoms isn't covered. Every energy here is DFT's, but which sites a saddle joins, and the stability of each point in other directions, rest on that corrected potential. One more round let routes stop at minima beneath the surface that lie above the lowest site, and gave no clearly lower route on the corrected potential.", "left_out": "The energies have no zero-point or thermal part, and no spin–orbit coupling. The cell is neutral, and the surface has no defects but those named."}, "known_errors": ["Against 87 measured barriers on flat faces, mostly of metals, r²SCAN+rVV10's median error is 26% (0.08 eV), more often too high than too low, which misses our mark of 20%. Between cases that share an adatom or a substrate and differ by over 0.1 eV, it has the right order in 169 of 186 pairs, with a mean error of 47% of the mean difference. The measurements have errors too, and those of different laboratories sometimes differ severalfold. Only 9 of them aren't on metals (Ge(001), Si(001), TiO2(110), graphene), and there the median error is 31% (0.09 eV), or 26% in PBEsol.", "Against 26 measured adsorption energies of metal atoms, nearly all on metals, r²SCAN+rVV10's median error is 26% (0.53 eV; always guessing the measured median gives 15%), and it binds too strongly in 21. That misses our mark of 10%.", "A harder search from other starts, begun on another potential, was made for 19 random cases of this sort (4 slower ones, on the less symmetric faces above all, had not ended, and may do worse). It changed 1 of 18 barriers by over 0.03 eV (+0.12 eV), and 3 more had a value in only one of the searches. Rearranged structures are only met by chance, and it met one over 0.1 eV below the usual search's lowest in 4 of those cases. In one its lowest site was 0.1 eV (3%) lower.", "Thicker or wider slabs of this sort weren't tried with an adatom."], "meanings": "An adsorption energy is from the clean slab and the free atom, and is negative where the atom binds. A barrier for hopping is the highest saddle on the lowest route that was found from the adatom's lowest site to a copy of it, less that site's energy. A structure counts as rearranged, and not as a site, if an atom of the slab has left its place, or if the adatom lies over 2 Å below where it would touch the slab from above (by covalent radii).", "doubts": ["Some of these results are doubtful; see the notes after them."], "energies_eV": {"barrier for hopping, in the easiest direction": {"rev-vdW-DF2": 0.505}, "adsorption energy": {"r²SCAN+rVV10": -1.296, "rev-vdW-DF2": -1.127, "PBEsol": -1.185, "HSE06+D3(BJ)": -1.42}}, "not_found": ["r²SCAN+rVV10 has no barrier for hopping in the easiest direction, as it didn't converge on a saddle at the top of the path.", "PBEsol has no barrier for hopping in the easiest direction, as it didn't converge on a saddle at the top of the path."], "agreement_between_methods": ["The adsorption energy spans 0.293 eV among these 4 methods, or 23% of their mean size.", "They agree on the sign of each energy that more than one of them gives."], "rates_per_second": {"about": "At 25, 100, 250 and 400 °C, for crossing one copy of that saddle from the site that its barrier counts from, by transition-state theory with no tunnelling or recrossing. The prefactors haven't been checked against measurements, and an error of 0.1 eV in a barrier changes a rate 49-fold at 25 °C and 5.6-fold at 400 °C.", "hopping, in the easiest direction": {"prefactor": "6.2e12, 7.8e12, 1.1e13, 1.4e13 (assumed to be kT/h, so these rates may be tenfold off or more)", "rev-vdW-DF2": "1.8e4, 1.2e6, 1.5e8, 2.3e9"}}, "sites_and_saddles_in_r²SCAN+rVV10": {"lowest site": {"nearest_neighbours_A": "1 O at 2.40, 1 Mg at 3.30, 3 Mg at 3.31", "height_over_the_clean_slab's_outermost_atom_A": 2.49, "most_displaced_atom_of_the_slab": "O, by 0.09 Å", "adatom's_Bader_charge_e": -0.1, "adatom's_Hirshfeld_moment_muB": 1.5, "cell's_moment_muB": 2.0, "highest_filled_and_lowest_empty_level_at_the_sampled_k_points_from_the_vacuum_eV": {"r²SCAN+rVV10": [-3.91, -2.07], "HSE06+D3(BJ)": [-4.04, -1.99]}, "atoms_around_the_adatom_A": "Pb 0.00 0.00 0.00; O 0.00 0.00 -2.40; Mg 1.52 1.52 -2.51; Mg 1.52 -1.52 -2.51; Mg -1.52 1.52 -2.51; Mg -1.52 -1.52 -2.51; O 2.97 0.00 -2.50; O 0.00 2.97 -2.50; O -2.97 0.00 -2.50; O 0.00 -2.97 -2.50"}}, "in_the_other_searches": {"rev-vdW-DF2": {"lowest site": {"nearest_neighbours_A": "1 O at 2.44, 3 Mg at 3.34, 1 Mg at 3.35", "size_of_the_adatom's_moment_muB": 1.5}, "saddle of the easiest hop": {"nearest_neighbours_A": "2 O at 3.02, 2 Mg at 3.15", "size_of_the_adatom's_moment_muB": 1.58}}, "PBEsol": {"lowest site": {"nearest_neighbours_A": "1 O at 2.39, 4 Mg at 3.30", "size_of_the_adatom's_moment_muB": 1.47}}}, "clean_surface": {"band_edges_on_a_Γ_centred_2x2_mesh_from_the_vacuum_eV": {"r²SCAN+rVV10": [-5.46, -1.36], "HSE06+D3(BJ)": [-6.11, -1.22]}, "the_same_at_the_k_points_of_the_adatom's_runs,_which_can_miss_the_edges": {"r²SCAN+rVV10": [-5.54, -1.15], "HSE06+D3(BJ)": [-6.19, -1.01]}}, "free_atom": {"moment_muB": {"r²SCAN+rVV10": 2.0, "rev-vdW-DF2": 2.0, "PBEsol": 2.0, "HSE06+D3(BJ)": 2.0}, "has_fractional_occupations_in": ["rev-vdW-DF2", "PBEsol"]}, "notes_on_the_results": {"doubts": ["The search in rev-vdW-DF2 ended with a site or path that DFT hadn't converged and that might change a barrier."]}, "run_times": ["r²SCAN+rVV10 relaxation of a clean slab (96 atoms): 101 s on 16 vCPUs (AMD EPYC).", "search for sites and paths on the learned potential PET-MAD-S v1.6.0 (97 atoms): 65 s on 8 vCPUs (AMD EPYC).", "r²SCAN+rVV10 single points that steer the search in the DFT code, 6 runs (97 atoms): 17 to 36 s each on one H100.", "search for sites and paths on the learned potential PET-OMAD-S v1.0.0, corrected to the DFT points so far, 24 runs (97 atoms): 87 to 526 s each on 8 vCPUs (AMD EPYC, Intel Xeon).", "r²SCAN+rVV10 points that settle a minimum, and its search for lower states, in the DFT code, 2 runs (97 atoms): 46 to 63 s each on one H100.", "r²SCAN+rVV10 points that settle a saddle, and its search for lower states, in the DFT code, 10 runs (97 atoms): 46 to 179 s each on one H100.", "r²SCAN+rVV10 single point of a clean slab, with the search for lower states, in the DFT code (96 atoms): 78 s on 16 vCPUs (AMD EPYC).", "r²SCAN+rVV10 states of a free atom in the DFT code (1 atoms): 298 s on 8 vCPUs (AMD EPYC).", "r²SCAN+rVV10 single point of a clean slab, for its band edges, in the DFT code (96 atoms): 11 s on one H200.", "rev-vdW-DF2 relaxation of a clean slab, 2 runs (96 atoms): 23 to 86 s each on 16 vCPUs (AMD EPYC).", "rev-vdW-DF2 single point of a clean slab, with the search for lower states, in the DFT code (96 atoms): 56 s on 16 vCPUs (AMD EPYC).", "rev-vdW-DF2 states of a free atom in the DFT code (1 atoms): 73 s on 8 vCPUs (AMD EPYC).", "rev-vdW-DF2 points that settle a minimum, and its search for lower states, in the DFT code, 3 runs (97 atoms): 36 to 38 s each on one H100.", "rev-vdW-DF2 single points that steer the search in the DFT code, 3 runs (97 atoms): 23 to 30 s each on one H100.", "rev-vdW-DF2 points that settle a saddle, and its search for lower states, in the DFT code, 4 runs (97 atoms): 60 to 157 s each on one H100.", "PBEsol relaxation of a clean slab, 2 runs (96 atoms): 11 to 59 s each on 16 vCPUs (AMD EPYC).", "PBEsol single point of a clean slab, with the search for lower states, in the DFT code (96 atoms): 64 s on 16 vCPUs (AMD EPYC).", "PBEsol states of a free atom in the DFT code (1 atoms): 90 s on 8 vCPUs (AMD EPYC).", "PBEsol points that settle a minimum, and its search for lower states, in the DFT code (97 atoms): 23 s on one H100.", "PBEsol single points that steer the search in the DFT code, 3 runs (97 atoms): 16 to 22 s each on one H100.", "PBEsol points that settle a saddle, and its search for lower states, in the DFT code, 2 runs (97 atoms): 71 to 86 s each on one H100.", "HSE06+D3(BJ) single point of a clean slab, with the search for lower states, in the DFT code (96 atoms): 37 s on one H200.", "HSE06+D3(BJ) states of a free atom in the DFT code (1 atoms): 177 s on 8 vCPUs (AMD EPYC).", "HSE06+D3(BJ) single point of a clean slab, for its band edges, in the DFT code (96 atoms): 11 s on one H200.", "HSE06+D3(BJ) single points, with the search for lower states, in the DFT code (97 atoms): 43 s on one H100."]}